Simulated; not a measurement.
{"formula": "Ba2SrPoO6", "space_group": "R-3", "property": "refractive index and optical absorption", "method": {"name": "r²SCAN by independent particles, moved to HSE06's gap, without excitons, local fields, phonons or spin–orbit coupling", "program": "dft", "known_error": "In our tests on 54 crystals with direct gaps over 1.2 eV, it missed the refractive index measured below the gap by 3% on average, while Abbe numbers were about a quarter too high, and absorption near the edge was often only half the measured."}, "notes": ["If p, d or f levels of Po form a band edge, spin–orbit coupling mixes them, which can brighten a weak or forbidden transition, though not one that parity forbids.", "The onsets share the error of HSE06's gap. In our tests on 150 semiconductors to which it gave 1 to 4 eV, HSE06 missed the measured gap by 0.3 eV on average, and was up to about 1 eV too narrow in ionic ones.", "Coordinates of k are in the reciprocal axes of the conventional cell.", "The remaining notes are on the crystal's structure and ground state.", "Nearly all the compounds of Po from which the hull is built are copies of like elements' compounds, so a missing competing phase is likelier than usual."], "caution": "The crystal's structure or ground state is in some doubt; see the notes after the results.", "values": {"refractive_index_at_long_wavelengths": 1.95, "electronic_permittivity": 3.8, "refractive_index_at_589_nm": 2.0, "refractive_index_at_589_nm_by_polarisation": {"across c": 2.0, "along c": 1.98}, "birefringence_at_long_wavelengths": 0.02, "birefringence_at_589_nm": 0.021, "abbe_number": 26, "onset_of_direct_absorption_at_1_per_μm_eV": 3.87, "onset_above_band_gap_eV": 0.4, "onset_of_direct_absorption_at_10_per_μm_eV": 4.24, "direct_absorption_at_589_nm_per_μm": 0, "efficiency_of_an_ideal_solar_cell_0.5_μm_thick_by_direct_absorption_percent": 0.2}, "structure": {"cell": {"a": 6.255, "c": 14.948}, "sites": [["Ba", "6c", 0, 0, 0.2532], ["Sr", "3a", 0, 0, 0], ["Po", "3b", 0, 0, 0.5], ["O", "18f", 0.0342, 0.4507, 0.2455]], "relaxed_in": "r²SCAN", "starting_structure": "a guess, made by putting other elements into another crystal's structure, with its cell estimated from like compounds, by learned potentials and a fit to DFT's volumes"}, "ground_state": {"method": "r²SCAN", "program": "dft", "energy_above_hull_meV_per_atom": 0, "magnetic_order": "none"}, "notes_on_the_results": {"notes": ["Every transition is moved up by 1.08 eV, which makes the least direct gap 3.72 eV, as in HSE06. The band gap in HSE06 is 3.48 eV, and without phonons nothing is absorbed between the two.", "The transition across r²SCAN's least direct gap, at the zone-boundary point k = (0, 0.5, 1), is forbidden or nearly so: its Kane energy 2|p|²/m is under 0.01 eV. No transition at that point up to 3.0 eV higher has a mean Kane energy of 1 eV.", "The polarisations' onsets lie close together: their spread, from where one reaches 1 per μm to where all do, is 0.01 eV.", "Up to 11 eV, the mean ε₂, smoothed by 0.1 eV, has peaks of 3.5 at 4.7 eV and 7.8 at 8.2 eV.", "The remaining notes are on the crystal's structure and ground state.", "Spin–orbit coupling narrows the gap in r²SCAN little, if at all. In our tests on such compounds of Pb, Bi or Po, that gap was typically 20 to 30% narrower than HSE06's, which may itself be too wide."]}, "run_times": {"this_property": ["HSE06 single point with band energies (10 atoms, 4×4×4 k-mesh, bands at 1 k-point): 14 s on 16 vCPUs (Intel Xeon).", "r²SCAN single point with independent-particle optics, 2 runs (10 atoms, 98 k-points): 9 s (1 k-point for the optics, 33 empty bands) and 3.6 min (50 empty bands, k·p interpolation between the k-points) on 4 vCPUs (Intel Xeon).", "Together these used 19 vCPU-minutes."]}}